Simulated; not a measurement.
{"formula": "Sr3P4", "space_group": "Fdd2", "property": "point defect", "of": {"defect": "N on P's site", "site": ["P", "16b", 0.0915, 0.1726, 0.9948]}, "method": {"name": "HSE06 supercell at one k-point, with the atoms held where r²SCAN+rVV10 left them after a search in PBEsol, and corrected for its size", "program": "VASP 6.6.1, with our DFT code for the band gap and the permittivities, and pydefect 0.10.1 for the correction", "known_error": "This sort of defect wasn't checked systematically, but donors' levels deeper than 0.1 eV were 0.3 eV from measured ones on average, and anion vacancies' 0.5 eV."}, "notes": ["Charges from +2 to −2 were calculated, in a supercell of 56 atoms whose images lie 11.7 Å apart. There, at one mean-value k-point, away from Γ, VASP relaxed 15 defect structures with PBEsol, and then, with r²SCAN+rVV10, the best at each charge that the defect held. A relaxation stops, often at its first step in the second functional, once it is predicted to gain under 4 meV more in the first or 8 meV in the second, and that gain is counted. One that runs out of steps may have up to 50 meV left. The size correction (after Kumagai and Oba) uses a static permittivity of 12.3 to 16.3 by axis. Of two sites it is on the one that is lowest at a charge of 0, by 0.67 eV in PBEsol. Its other charges were started only there, and on another site its levels may differ.", "An electron that might trap itself beside it wasn't sought. Only the nearest neighbours are listed, so longer bonds may be left out."], "caution": "Some of these results are doubtful; see the notes after them.", "values": {"host_band_gap_eV": 1.5, "stable_charges": [2, 1, 0], "transition_levels": [{"charges": "+2/+1", "above_valence_band_eV": 0.06, "below_conduction_band_eV": 1.43}, {"charges": "+1/0", "above_valence_band_eV": 0.47, "below_conduction_band_eV": 1.03}]}, "structure": {"cell": {"a": 14.26, "b": 17.33, "c": 5.833}, "sites": [["Sr", "8a", 0, 0, 0], ["Sr", "16b", 0.0022, 0.1684, 0.5048], ["P", "16b", 0.0808, 0.4988, 1.002], ["P", "16b", 0.0915, 0.1726, 0.9948]], "relaxed_in": "r²SCAN+rVV10", "starting_structure": "a measured one from the Crystallography Open Database"}, "ground_state": {"method": "r²SCAN+rVV10", "program": "our DFT code", "energy_above_hull_meV_per_atom": 0, "magnetic_order": "none"}, "notes_on_the_results": {"notes": ["VASP then ran HSE06 on four of the defect's structures and on the perfect cell, with the atoms held. Those are the states that were stable in r²SCAN or might become so, and the hybrid hasn't tested any other charge. The valence-band top is the perfect cell's highest level, moved by r²SCAN's step from its k-point to the true top, and the gap of 1.5 eV is HSE06's by our DFT code.", "As the Fermi level rises through the gap, the defect's charge goes from +2 to +1, then 0. (+2/+1) lies 0.06 eV above the valence-band top and 1.43 eV below the conduction-band bottom. (+1/0) lies 0.47 eV above the valence-band top and 1.03 eV below the conduction-band bottom. No negative state was found to be stable in the gap.", "Counting from the valence-band top, the study from r²SCAN+rVV10's energies, in the same gap, has (+2/+1) at 0.07 eV; (+1/0) at 0.46 eV.", "At a charge of 0, it has 1 P at 1.70 Å, where P had 1 P at 2.23 Å, and lies 0.6 Å off the site. At a charge of +1, with one unpaired electron and 72% of the atoms' spin on one N and one P, it has 1 P at 1.63 Å, where P had 1 P at 2.23 Å, and lies 0.8 Å off the site. At a charge of +2, it has 1 P at 1.60 Å, where P had 1 P at 2.23 Å, and lies 0.9 Å off the site.", "At a charge of +2, HSE06 leaves a force of 0.7 eV/Å, net of any in the perfect cell, on an atom, so that state might gain up to some tenths of an eV by relaxing.", "That near the valence-band top, and at so high a charge, (+2/+1) may not lie in the gap at all, given the error of the correction for the cell's size.", "The remaining notes are on the crystal's structure and ground state.", "At its size, the gap in r²SCAN+rVV10 is typically 20 to 40% too narrow, by our tests, and can be under half the real one."]}, "run_times": {"this_property": ["Our DFT code, r²SCAN single point, 2 runs (14 atoms): 14 s (24 k-points) and 38 s (160 k-points) on 4 vCPUs (AMD EPYC).", "Our DFT code, r²SCAN single point with band energies (14 atoms, 24 k-points, bands at 45 k-points): 9 s on 16 vCPUs (AMD EPYC).", "Our DFT code, r²SCAN single point with band energies, 3 runs (14 atoms): from 17 s (24 k-points, bands at 15 k-points) to 23 s (24 k-points, bands at 26 k-points) on 4 vCPUs (AMD EPYC), summing to 60 s.", "Our DFT code, HSE06 single point with band energies (14 atoms, 75 k-points, bands at 4 k-points): 4.7 min on 16 vCPUs (AMD EPYC).", "Our DFT code, r²SCAN DFPT Γ-point phonons, permittivity and Born charges with their ground state (14 atoms, 81 k-points, further k-points of its own for the field's response): 76 s on 16 vCPUs (AMD EPYC).", "pydefect, finite-size charge corrections, 37 runs: 2 to 3 s each on 4 vCPUs (AMD EPYC), summing to 93 s.", "Its runs, timed or not, include those on the perfect crystal, and the semilocal search for the defect's structures."]}}